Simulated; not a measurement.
{"formula": "La2Zn6Ge3", "space_group": "P-62m", "property": "plasma frequency and Fermi velocity", "method": {"name": "r²SCAN", "program": "The DFT code and BoltzTraP2 26.3.1", "known_error": "In our tests on 28 metals, its plasma frequencies missed the measured ones by 13% in the median and were mostly too high, most of all in the magnets Fe and FeSn, at 1.7 and 2.6 times the measured."}, "notes": ["BoltzTraP2 interpolated the bands from 228 irreducible k-points. The sums over the Fermi surface are at 300 K, without spin–orbit coupling. The plasma frequency is Drude's, unscreened. All electrons are taken to have one mean free path λ, which isn't calculated. Correlations that make electrons heavier are left out."], "caution": "Some of these results are doubtful; see the notes after them.", "structure": {"cell": {"a": 7.673, "c": 4.136}, "sites": [["La", "2c", "1/3", "2/3", 0], ["Zn", "3f", 0.1872, 0, 0], ["Zn", "3g", 0.7109, 0, 0.5], ["Ge", "3g", 0.3769, 0, 0.5]], "relaxed_in": "r²SCAN", "starting_structure": "a measured one from the Crystallography Open Database"}, "values": {"plasma_frequency_eV": 1.39, "rms_fermi_velocity_1e5_m_per_s": 3.68, "resistivity_times_mean_free_path_1e-16_ohm_m2": 107, "lowest_plasma_frequency_eV": 1.28, "highest_plasma_frequency_eV": 1.59, "resistivity_times_mean_free_path_along_best_axis_1e-16_ohm_m2": 90.0, "resistivity_times_mean_free_path_along_worst_axis_1e-16_ohm_m2": 118}, "ground_state": {"method": "r²SCAN", "program": "dft", "energy_above_hull_meV_per_atom": 0, "magnetic_order": "none"}, "notes_on_the_results": {"notes": ["The plasma frequency is 1.28 eV in the ab plane and 1.59 along c, with a root mean square of 1.39.", "The resistivity times λ is 118 × 10⁻¹⁶ Ω m² in the ab plane and 90.0 along c, with a harmonic mean of 107.", "In this method it has few carriers, whose number rests on a slight overlap of the bands, so these figures are only rough."]}, "run_times": {"this_property": ["r²SCAN single point with band energies (11 atoms, 250 k-points, bands at 42 k-points): 23 s on 4 vCPUs (AMD EPYC).", "r²SCAN single point with band energies, 4 runs (11 atoms, 250 k-points): from 22 s (bands at 108 k-points) to 50 s (bands at 320 k-points) on 16 vCPUs (AMD EPYC), summing to 2.3 min.", "BoltzTraP2, band interpolation and Boltzmann transport, 3 runs (11 atoms, 3 bands): from 2 s (108 irreducible k-points) to 5 s (228 irreducible k-points) on 4 vCPUs (AMD EPYC), summing to 10 s.", "Together these used 40 vCPU-minutes."]}}